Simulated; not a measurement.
{"formula": "Ag6ZnSn", "space_group": "Amm2", "property": "orbital make-up of the electronic states", "method": {"name": "r²SCAN, with Löwdin's projections of the states", "program": "our DFT code", "known_error": "In our tests on 61 crystals, our DFT code and VASP agreed within 0.05 eV on a centre and 1 point on a share nine times in ten, but another choice of orbitals often changes a share by 10 to 60% of itself, and typically moves a centre by 0.1 eV, or by 0.3 for an early metal's d and 0.7 for a metal's p."}, "notes": ["Our DFT code projects the states on free atoms' orbitals, made orthogonal by Löwdin's method, and our own script averages over energy, so counts and shares are approximate.", "A shell's centre is the mean energy of the middle 80% of its filled states, over all its element's atoms, and its marks are the means around their 10% and 90% points. Its count includes its share of the bonds, so a formally empty shell has one too.", "In our tests against measurement (in arXiv:1505.05245 and arXiv:2007.11150), r²SCAN put the d states of Zn and Cd 1.6 to 3.2 eV too high.", "Energies are from the Fermi level, and states are counted down to −12 eV, or −17 for Zn 3d, Sn 5s and Sn 5p. A shell may have gaps between its marks, so its centre is a mean and needn't be a level. Weight in a distant band can pull a mark far out, and the centre too.", "Densities of states are of both spins, and are converged to about 5%, except beside narrow peaks and in dips. Those at the Fermi level are averaged over about 0.1 eV, so beside a steep edge they take in its tail.", "These states are calculated without spin–orbit coupling, which would split Sn 5p.", "The remaining notes are on the crystal's structure and ground state.", "r²SCAN puts grey tin, the reference for Sn, about 0.1 eV per atom too far below white tin, the metal (against the real difference in Mehl et al., arXiv:2010.07168). So a metal's formation energy can be about 0.1 eV too high for each Sn atom, as our fit to measured intermetallics also finds, with a wide scatter. That changes its energy above the hull only where elemental Sn is a competing phase."], "caution": "Some of these results are doubtful; see the notes after them.", "structure": {"cell": {"a": 4.216, "b": 8.153, "c": 8.229}, "sites": [["Ag", "2a", 0, 0, 0], ["Ag", "2b", 0.5, 0, 0.2457], ["Ag", "4d", 0, 0.245, 0.2475], ["Ag", "4e", 0.5, 0.2427, 0.4979], ["Zn", "2a", 0, 0, 0.48], ["Sn", "2b", 0.5, 0, 0.7489]], "relaxed_in": "r²SCAN", "starting_structure": "a calculated one from the Alexandria database"}, "values": {"filled_shells": {"Ag 4d": {"electrons_per_atom": 9.9, "centre_eV": -5.1, "lower_mark_eV": -6.4, "upper_mark_eV": -3.9}, "Zn 3d": {"electrons_per_atom": 10.0, "centre_eV": -7.78, "lower_mark_eV": -7.9, "upper_mark_eV": -7.3}, "Sn 5s": {"electrons_per_atom": 1.7, "centre_eV": -7.69, "lower_mark_eV": -9.8, "upper_mark_eV": -2.0}, "Sn 5p": {"electrons_per_atom": 3.4, "centre_eV": -3.52, "lower_mark_eV": -6.8, "upper_mark_eV": -0.6}}, "states_at_the_fermi_level_per_eV_per_atom": 0.27, "mean_states_per_eV_per_atom_in_ranges_from_the_fermi_level": {"−1.5 to 0 eV": 0.27, "−0.3 to 0 eV": 0.25, "0 to 0.3 eV": 0.29, "0 to 1.5 eV": 0.28}, "shares_at_the_fermi_level_percent": {"Sn 5p": 25, "Ag 4d": 11, "Sn 5s": 4, "the rest": 60}, "states_at_the_fermi_level_per_eV_per_atom_of_its_element": {"Ag 4d": 0.042, "Zn 3d": 0.005, "Sn 5s": 0.088, "Sn 5p": 0.54}}, "ground_state": {"method": "r²SCAN", "program": "our DFT code", "energy_above_hull_meV_per_atom": 41, "magnetic_order": "none"}, "notes_on_the_results": {"notes": ["Within 1.5 eV of the Fermi level the density of states, per eV and atom and averaged over about 0.1 eV, is highest (0.35) at −1.15 eV. Within 1.5 eV of the Fermi level it is lowest (0.23) at −0.30 eV.", "The rest of the states lies in shells that aren't named, such as most elements' outer s, or in no orbital, as between the atoms. At the Fermi level it is so large that the named shells are a poor description. Most metals' empty p shells aren't projected on, so their neighbours' counts and shares take in part of that weight."]}, "run_times": {"this_property": ["Our DFT code, r²SCAN single point with density of states (8 atoms, 324 k-points, 2,304-point k-mesh for the density of states): 48 s on 16 vCPUs (AMD EPYC)."]}}